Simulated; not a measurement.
{"property": "XPS core-level shifts at a defect", "host": "bixbyite In₂O₃", "formula": "In2O3", "space_group": "Ia-3", "defect": "Mg on a site of In next to Sn on a site of In", "symbol": "Mg_In–Sn_In(0)", "charge": 0, "series": ["Core-level shifts of Mg in bixbyite In₂O₃", "Core-level shifts of Sn in bixbyite In₂O₃", "Core-level shifts of the host's atoms around a guest on a site of In next to Sn on a site of In in bixbyite In₂O₃"], "method": "Every value is calculated by DFT, and not measured, in the plane-wave PAW program VASP 6.6.1. The cell has 160 sites, on a lattice from r²SCAN in our DFT code, with one mean-value k-point, a cutoff of 410 eV and the PAW files In_d, Mg_GW, O and Sn_d. The start is the lowest state of this charge in an earlier search of many sites, shapes and spins, in r²SCAN and HSE06. Its relaxation is in the meta-GGA r²SCAN, as a closed shell. That state's bonds, charges and core levels are used to choose at most three atoms, within 5.5 Å of the defect. On that structure, r²SCAN, the screened hybrid HSE06 and the GGA PBEsol give each one's binding energy as the difference of two total energies (ΔSCF), without and with a whole core hole. Its electron leaves the cell, the valence electrons relax, and the atoms and the other core electrons are held. The hole has no spin, and there is no spin–orbit coupling. Such an energy holds a constant of the PAW file, so only its shift is given, from a reference in the same supercell. Our own code aligns each cell with the perfect one by its far atoms' core levels, and takes out the potential of a charged defect's images, as Kumagai and Oba's point charges (Phys. Rev. B 89, 195205) in the crystal's calculated static permittivity. Bader charges are from critic2, with the smooth valence density summed in the whole density's basins, so they can differ from all-electron ones. The warm-ups start from neutral atoms' density, which in a charged cell draws a harmless warning from VASP's mixer (BRMIX).", "definitions": "A positive shift is to a higher binding energy. It's that between two peaks of one sample, with one Fermi level, in the limit of few defects. A defect that moves the Fermi level also moves all the peaks together, which isn't counted. A charged defect's own potential is counted, with no screening by free carriers or by a nearby defect of the other sign. The initial-state part is from the Kohn–Sham core level in the ground state, and the screening part is the rest, which is negative where the electrons screen the hole better than at the reference. The final state is the one that an SCF with a closed shell reached, and there are no satellites, widths or intensities. Few atoms lie beside a dilute defect, so a shift doesn't show that its peak could be seen. A small v is a vacancy.", "lab_check": "This method missed its lab check, whose mark was a mean miss of 25%. On 36 shifts of a host's atom with one or two known bonds changed, r²SCAN's mean miss was 0.63 eV, or 56% of the measured shifts' mean size (59% in HSE06 and 52% in PBEsol). Of the 34 that were measured at 0.3 eV or more, it gave 33 the right sign and 1 almost no shift, but it gave the smaller shift of Si–H in silicon the wrong sign. All are lines of O, C, Si, Ge or As, so no metal's line was checked, and none was measured at a lone defect in a bulk crystal. They are of the same bond at a surface, at an interface or in a film, where its strain, screening and charge differ. Our shift was too large in 13 of the 14 where our defect was charged (mostly O–H), and too small in 15 of the 22 where it was neutral. On 6 shifts between two forms of a guest, mostly in heavily doped or implanted samples, r²SCAN's mean miss was 2.55 eV (89%), with every sign right. Most of that miss is from two shifts in SiO₂ between forms of opposite charge, which it made about 2.5 times too large.", "known_error": "In our tests in r²SCAN, a cell about twice as large moved 35 shifts at 16 charged defects by a mean 0.02 eV (1.5% of their mean size) and at most 0.08, and 12 shifts at 6 neutral ones by a mean 0.04 eV (6%) and at most 0.15, at a deep defect in silicon. A cutoff of 600 eV with harder PAW files for the light elements moved 20 shifts by a mean 0.01 eV (0.7%). Like atoms' core levels in the perfect cells differ by up to 0.04 eV, and mostly by under 0.01, so a shift of under 0.1 eV means little. Searching 61 defects again, with three times the random moves, found a lower state at 7 of their 183 stable charges (4%).", "notes": ["In our test on one pair of gas molecules, the frozen core of this PAW file for Mg made the Mg 2p shift 13% larger than all-electron ΔSCF's in PySCF."], "lines": [{"line": "Mg 2p", "atom": "Mg1", "which": "the defect's own Mg", "neighbours_in_r²SCAN": "6 O at 2.07 to 2.30 Å", "Bader_charge_in_r²SCAN_e": 1.7, "against": "the line of Mg_In(-1) in the same crystal", "shift_eV": {"r²SCAN": 0.5, "HSE06": 0.53, "PBEsol": 0.48}, "agreement_between_methods": "The three methods agree on the sign. They span 0.05 eV, or 10% of their mean size.", "parts_in_r²SCAN_eV": {"initial_state": 0.49, "screening": 0.01}, "alignment_and_images_included_in_r²SCAN_eV": 0.3, "reference_sites_in_r²SCAN": [{"neighbours": "6 O at 2.15 Å", "Bader_charge_e": 1.7}]}, {"line": "Sn 3d", "atom": "Sn2", "which": "the defect's own Sn", "neighbours_in_r²SCAN": "6 O at 2.06 to 2.11 Å", "Bader_charge_in_r²SCAN_e": 2.49, "against": "the line of Sn_In(+1) in the same crystal", "shift_eV": {"r²SCAN": -0.45, "HSE06": -0.46, "PBEsol": -0.43}, "agreement_between_methods": "The three methods agree on the sign. They span 0.03 eV, or 7% of their mean size.", "parts_in_r²SCAN_eV": {"initial_state": -0.45, "screening": 0.0}, "alignment_and_images_included_in_r²SCAN_eV": -0.38, "reference_sites_in_r²SCAN": [{"neighbours": "6 O at 2.09 Å", "Bader_charge_e": 2.49}]}, {"line": "O 1s", "atom": "O4", "which": "the O whose bonds the defect changes most, or one of several such, which is on or near a site of its own, 2.1 Å from the nearest part of the defect", "neighbours_in_r²SCAN": "1 Sn at 2.07 Å, 2 In at 2.15 to 2.23 Å and 1 Mg at 2.30 Å", "Bader_charge_in_r²SCAN_e": -1.33, "against": "the line of O in the perfect crystal", "shift_eV": {"r²SCAN": 0.04, "HSE06": 0.02, "PBEsol": 0.02}, "agreement_between_methods": "The three methods agree that it's within 0.1 eV of zero. They span 0.02 eV.", "parts_in_r²SCAN_eV": {"initial_state": -0.09, "screening": 0.13}, "alignment_and_images_included_in_r²SCAN_eV": -0.08, "reference_sites_in_r²SCAN": [{"neighbours": "4 In at 2.13 to 2.23 Å", "Bader_charge_e": -1.29}]}], "structure_in_r²SCAN": {"shape": "One Mg lies on a 6-fold site of In, with 6 O at 2.07 to 2.30 Å. One Sn lies on a 6-fold site of In, with 6 O at 2.06 to 2.11 Å. Those two atoms are 3.36 Å apart. The site of In that holds Mg is of kind 2 of 2, which has 6 O at 2.13 to 2.23 Å in the perfect crystal. The site of In that holds Sn is of kind 1 of 2, which has 6 O at 2.18 Å in the perfect crystal.", "largest_force_eV_per_Å": 0.03, "triplet_above_the_closed_shell_at_this_structure_and_k_point_eV": 2.3, "nearest_and_most_shifted_atoms": {"columns": "atom, x, y and z (Å from the defect's middle), Bader charge (e), and initial-state shift (eV; In 3d, Mg 2p, O 1s and Sn 3d) from its own site in the perfect crystal, or for one of the defect's own atoms from its reference", "rows": ["Mg1 -1.095 -0.008 1.275 +1.70 +0.49", "Sn2 1.096 0.008 -1.274 +2.49 -0.45", "O3 0.223 -1.347 0.010 -1.33 -0.08", "O4 -0.249 1.312 -0.405 -1.33 -0.09", "O5 -2.596 0.948 2.328 -1.34 -0.55", "O6 -2.561 -0.951 0.154 -1.34 -0.44", "O7 2.439 0.893 0.066 -1.29 +0.29", "O8 -0.181 -0.887 -2.678 -1.29 +0.29", "O9 2.012 1.365 -2.604 -1.29 +0.33", "O10 2.484 -1.300 -2.189 -1.29 +0.32", "O11 -0.320 -1.339 2.755 -1.33 -0.43", "O12 0.132 1.387 2.386 -1.33 -0.41", "In13 -1.409 2.165 3.730 +1.92 -0.16", "In14 1.092 -0.005 3.741 +1.93 -0.13", "In15 -1.413 -2.164 -1.245 +1.92 +0.01", "In16 1.095 2.519 0.908 +1.92 +0.01"]}, "references": {"Mg_In(-1)": "One Mg lies on a 6-fold site of In, with 6 O at 2.15 Å. The site of In that holds Mg is of kind 1 of 2, which has 6 O at 2.18 Å in the perfect crystal.", "Sn_In(+1)": "One Sn lies on a 6-fold site of In, with 6 O at 2.09 Å. The site of In that holds Sn is of kind 1 of 2, which has 6 O at 2.18 Å in the perfect crystal."}, "primitive_cell_Å": ["5.0785 5.0785 5.0785", "5.0785 -5.0785 -5.0785", "-5.0785 5.0785 -5.0785"], "supercell_matrix": [[-1, 1, 0], [-1, -1, -2], [-1, -2, -1]], "nearest_image_Å": 14.4}, "run_times": ["r²SCAN relaxation in VASP, with core levels and a triplet's single point, 3 runs (160 atoms): 752 to 1,838 s each on 16 vCPUs (AMD EPYC).", "r²SCAN relaxation of the perfect cell in VASP, with core levels and Bader charges (160 atoms): 545 s on 16 vCPUs (AMD EPYC).", "r²SCAN single point in VASP, and its Bader charges in critic2, 4 runs (160 atoms): 409 to 965 s each on 16 vCPUs (AMD EPYC, Intel Xeon).", "r²SCAN single points without a core hole and with each, in VASP, from a semilocal warm-up, 4 runs (160 atoms): 645 to 3,873 s each on 16 vCPUs (AMD EPYC, Intel Xeon).", "HSE06 single point without a core hole, in VASP, from a semilocal warm-up, 4 runs (160 atoms): 1,614 to 2,135 s each on 16 vCPUs (AMD EPYC, Intel Xeon).", "HSE06 single point with a core hole, in VASP, from a semilocal warm-up, 6 runs (160 atoms): 1,742 to 3,300 s each on 16 vCPUs (AMD EPYC).", "PBEsol single points without a core hole and with each, in VASP, from a semilocal warm-up, 4 runs (160 atoms): 415 to 646 s each on 16 vCPUs (AMD EPYC).", "PBEsol single point without a core hole, in VASP, from a semilocal warm-up (160 atoms): 215 s on 16 vCPUs (AMD EPYC)."]}